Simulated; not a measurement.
{"formula": "Sc4AuAl12", "space_group": "Im-3m", "property": "relaxed structure and formation energy", "method": {"name": "r²SCAN", "program": "dft", "known_error": "On alloys and other crystals with few anions or none in our tests, it missed measured formation enthalpies by 0.05 eV per atom and volumes by 1.5% on average. Its competing phases and elements may have used any of our builds. Put on one zero, their energies agreed within 0.13 meV per atom in nine of ten, but about one magnetic run in fifty ended in another state."}, "notes": ["A learned potential took the relaxation's first steps, and DFT finished it. No distortion of lower symmetry was looked for, except any that an order of spins or orbitals brings, so the crystal may be unstable against one.", "The values with spin–orbit coupling rest on a further run, with no atom moved. All the others leave it out.", "The hull is built from a list of measured and predicted phases of these elements, in the same method. Most of those were relaxed by a learned potential and then loosely by DFT, which in a few left the potential's cell as it was.", "In our tests the cohesive energies of 22 transition metals missed by 0.4 eV per atom on average, and a compound carries its elements' errors in proportion.", "The states at the Fermi level are averaged over about 0.1 eV.", "A label such as Al1 counts that element's sites, in the structure's order.", "The formation energy is relative to hcp Sc (ferromagnetic in r²SCAN, unlike the real metal; the moments lower that metal by about 40 meV per Sc atom), fcc Au and fcc Al.", "Our list of phases has no other structure of this formula, so none was compared."], "values": {"formation_energy_eV_per_atom": -0.447, "energy_above_hull_meV_per_atom": 64, "cohesive_energy_eV_per_atom": 4.13, "band_gap_eV": 0.0, "states_at_fermi_level_per_eV_per_atom": 0.34, "unenhanced_sommerfeld_coefficient_mJ_per_K2_per_mol_of_atoms": 0.8, "density_g_per_cm3": 3.9, "volume_Å3_per_atom": 17.54, "magnetic_order": "none", "formation_energy_with_spin_orbit_eV_per_atom": -0.453, "band_gap_with_spin_orbit_eV": 0.0, "states_at_fermi_level_with_spin_orbit_per_eV_per_atom": 0.34, "dimensions_of_bonding": 3, "is_polar": false, "nearest_neighbours_Å": {"Au–Al": 2.51, "Al–Al": 2.7, "Sc–Al": 2.98}, "neighbours": {"Sc": "12 Al (6 at 2.98 and 6 at 3.00 Å) [cuboctahedron]", "Au": "6 Al at 2.51 Å [octahedron]", "Al1": "8 Al (4 at 2.70 and 4 at 2.98 Å) and 4 Sc at 2.98 Å [cuboctahedron]", "Al2": "1 Au at 2.51 Å, 4 Al at 2.70 Å and 4 Sc at 3.00 Å"}, "shortest_distances_of_other_pairs_Å": {"Sc–Au": 3.65}, "lowest_mixture_of_other_formulas": [{"formula": "ScAl3", "space_group": "Pm-3m", "share_of_atoms": 0.824, "formation_energy_eV_per_atom": -0.481, "structure_is_from": "the Materials Project"}, {"formula": "AuAl2", "space_group": "Fm-3m", "share_of_atoms": 0.088, "formation_energy_eV_per_atom": -0.483, "structure_is_from": "the Materials Project"}, {"formula": "ScAuAl", "space_group": "P-62c", "share_of_atoms": 0.088, "formation_energy_eV_per_atom": -0.824, "structure_is_from": "the Materials Project"}], "energy_above_that_mixture_meV_per_atom": 64}, "structure": {"cell": {"a": 8.418}, "sites": [["Sc", "8c", 0.25, 0.25, 0.25], ["Au", "2a", 0, 0, 0], ["Al", "12d", 0.25, 0, 0.5], ["Al", "12e", 0.2987, 0, 0]], "relaxed_in": "r²SCAN", "before_relaxation": {"source": "a calculated one from the Alexandria database", "space_group": "Im-3m", "cell": {"a": 8.464}, "sites": [["Sc", "8c", 0.25, 0.25, 0.25], ["Au", "2a", 0, 0, 0], ["Al", "12d", 0.25, 0, 0.5], ["Al", "12e", 0.299, 0, 0]]}}, "notes_on_the_results": {"notes": ["No lower state came from starting with parallel or opposed spins."]}, "run_times": {"relaxation_and_ground_state": ["The learned potential PET-MAD, first guess at the structure, which DFT may not use (17 atoms): 15 s on 4 vCPUs (Intel Xeon).", "r²SCAN single point, 6 runs (17 atoms): from 6 s (5×5×5 k-mesh, light settings) to 13 s (5×5×5 k-mesh, spin-polarised, light settings) on 4 vCPUs (AMD EPYC), summing to 64 s.", "r²SCAN single point, 3 runs (spin-polarised, light settings): from 9 s (17 atoms, 5×5×5 k-mesh) to 13 s (34 atoms, 54 k-points) on 16 vCPUs (AMD EPYC), summing to 32 s.", "r²SCAN relaxation (17 atoms, 5×5×5 k-mesh, 5 steps): 8 s on 16 vCPUs (AMD EPYC).", "r²SCAN single point with band energies (17 atoms, 6×6×6 k-mesh, bands at 47 k-points): 8 s on 16 vCPUs (AMD EPYC).", "r²SCAN single point with density of states (17 atoms, 4×4×4 k-mesh, 8×8×8 k-mesh for the density of states): 16 s on 4 vCPUs (AMD EPYC).", "r²SCAN+SOC single point with density of states (17 atoms, 4×4×4 k-mesh, 8×8×8 k-mesh for the density of states): 12 s on 16 vCPUs (AMD EPYC).", "Together these used 22 vCPU-minutes."]}}